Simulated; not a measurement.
{"conductor": "TaN (WC type)", "space_group": "P-6m2 (187)", "shape": "a free-standing (11-20) film", "atoms_in_the_bare_cut's_repeat": "Ta20N20", "nominal_thickness_nm_at_r²SCAN's_lattice": 2.94, "series": ["The (11-20) films of TaN (WC type)", "Conductors' bare films of about 3 nm in thickness"], "about": "The ballistic conductance counts the channels that are open along the current, with the atoms at rest. It's the most that this perfect periodic structure could pass, with ideal contacts, and isn't a resistivity: a real line conducts far less once it's longer than a mean free path, and roughness can scatter its surface's states most.", "method": "Plane-wave PAW DFT in VASP, in r²SCAN, PBEsol and RPBE, at 450 eV, with the datasets N and Ta_pv, about 15 Å of vacuum and no dipole correction. The structure is r²SCAN's, and in PBEsol and RPBE it's scaled evenly to that method's own bulk volume, without being relaxed again. The self-consistent run, which gives the work function, has a Gaussian smearing of 0.06 eV, and k-points that span 60 Å or more. In its fixed potential we took the bands and their slopes at 711 k-points in r²SCAN, on a mesh that is 2 times as fine near the Fermi level. Our own script then continued each level linearly across its cell of that mesh, found the chemical potential at 300 K, and averaged the number of open channels over the electrons' energies. The bulk's values are calculated likewise, along the same direction. The nominal thickness is that of a layer that holds the conductor's atoms at the bulk's mean volume for an atom. The excess energy is at 0 K, over as much of the bulk crystal as its atoms make. 1 fΩ m² is 10⁻¹⁵ Ω m², and one quantum is 77.5 µS.", "structure_found_by": "It's a flat cut through the crystal. It keeps r²SCAN's bulk lattice along its plane, in the shortest repeat. PBEsol relaxed all its atoms, both as cut and from a shaken start with no symmetry. The shaken one ended no lower, to within 11 meV, so r²SCAN then relaxed the other. Longer repeats and other packings weren't searched, so it needn't be the lowest form, and a real film might reconstruct or break up. r²SCAN's relaxation has 0.1 eV of smearing, and k-points that span 40 Å or more. With those it also tried a start with parallel moments and one with mixed signs. The cell is 0.186 eV lower with moments, so it was relaxed again with them, and the other methods start from those. Each method's final run also started from larger moments, whose state is taken, with no further relaxation, if it's over 3 meV lower. Another magnetic order may be lower still.", "tests": "Our sums gave free electrons' exact conductance within 1% in one, two and three dimensions, but they can miscount at a node or a small gap, usually upwards, unless the mesh there is very fine. Several metals' bulk conductances are within about 1% of those that a second code, our DFT code, gave by another method, and CoSi's and CuAl2's within 3%. A finer mesh moved most tested bulks' by at most about 1%. In seven films, of Cu, Ru, Mo, NiAl, MoP, CoSi and NbAs, a cutoff of 600 eV, 5 Å more vacuum, denser k-points or a finer mesh for the bands moved r²SCAN's conductance by at most 1.1%, its excess energy by 0.4% and its work function by 0.03 eV (0.7%). ", "lab_check": "The conductance hasn't been checked against measurements. The work functions missed our check, on 24 clean faces of ten elements, in films of 1.5 nm or more, against Derry, Kern and Worth's recommended values (as arXiv:1902.07811 quotes them). On average r²SCAN's were 0.28 eV (5.9%) off, PBEsol's 0.20 eV (4.2%) and RPBE's 0.41 eV (8.7%), mostly too low, where our mark was 5%. Their changes between faces were 38 to 43% off, against a mark of 35%, though about 89% had the right sign.", "doubts": ["Some of these results are doubtful; see the notes after them."], "results": {"r²SCAN": {"ballistic_conductance_along": {"[0001]": {"in_quanta_of_2e2_over_h_per_nm_of_width": 5.83, "per_area_of_the_cross_section_per_fOhm_m2": 0.154, "the_bulk's_per_fOhm_m2": 0.0236, "over_the_bulk's": 6.52, "quanta_with_the_chemical_potential_shifted_by_eV": {"-0.2": 6.14, "-0.1": 6.19, "+0.1": 6.56, "+0.2": 5.76}, "percent_in_the_up_spin": 52, "conductivity_over_the_bulk's_if_all_states_had_one_lifetime": 6.26}, "[1-100]": {"in_quanta_of_2e2_over_h_per_nm_of_width": 3.02, "per_area_of_the_cross_section_per_fOhm_m2": 0.0797, "the_bulk's_per_fOhm_m2": 0.0358, "over_the_bulk's": 2.23, "quanta_with_the_chemical_potential_shifted_by_eV": {"-0.2": 4.76, "-0.1": 3.87, "+0.1": 2.86, "+0.2": 2.99}, "percent_in_the_up_spin": 53, "conductivity_over_the_bulk's_if_all_states_had_one_lifetime": 1.28}}, "density_of_states_at_the_chemical_potential_per_eV_and_atom_of_the_conductor": 0.116, "the_bulk's_density_of_states": 0.0277, "work_function_eV": 4.28, "excess_energy_eV_per_atom": 0.154, "excess_energy_per_nominal_surface_J_m2": 3.37, "moments_in_the_atoms'_spheres_muB": {"least": 0.0, "most": 0.45, "sum": 1.1}}, "PBEsol": {"lengths_scaled_by": 0.9952, "ballistic_conductance_along": {"[0001]": {"in_quanta_of_2e2_over_h_per_nm_of_width": 7.16, "per_area_of_the_cross_section_per_fOhm_m2": 0.19, "the_bulk's_per_fOhm_m2": 0.032, "over_the_bulk's": 5.94, "quanta_with_the_chemical_potential_shifted_by_eV": {"-0.2": 7.62, "-0.1": 7.32, "+0.1": 7.06, "+0.2": 7.41}, "percent_in_the_up_spin": 58, "conductivity_over_the_bulk's_if_all_states_had_one_lifetime": 5.52}, "[1-100]": {"in_quanta_of_2e2_over_h_per_nm_of_width": 3.98, "per_area_of_the_cross_section_per_fOhm_m2": 0.105, "the_bulk's_per_fOhm_m2": 0.0464, "over_the_bulk's": 2.27, "quanta_with_the_chemical_potential_shifted_by_eV": {"-0.2": 5.11, "-0.1": 4.65, "+0.1": 4.38, "+0.2": 4.89}, "percent_in_the_up_spin": 66, "conductivity_over_the_bulk's_if_all_states_had_one_lifetime": 1.41}}, "density_of_states_at_the_chemical_potential_per_eV_and_atom_of_the_conductor": 0.149, "the_bulk's_density_of_states": 0.0345, "work_function_eV": 4.43, "excess_energy_eV_per_atom": 0.158, "excess_energy_per_nominal_surface_J_m2": 3.47, "moments_in_the_atoms'_spheres_muB": {"least": 0.0, "most": 0.25, "sum": 0.64}}, "RPBE": {"lengths_scaled_by": 1.0087, "ballistic_conductance_along": {"[0001]": {"in_quanta_of_2e2_over_h_per_nm_of_width": 6.15, "per_area_of_the_cross_section_per_fOhm_m2": 0.161, "the_bulk's_per_fOhm_m2": 0.028, "over_the_bulk's": 5.74, "quanta_with_the_chemical_potential_shifted_by_eV": {"-0.2": 6.98, "-0.1": 6.7, "+0.1": 5.69, "+0.2": 6.41}, "percent_in_the_up_spin": 56, "conductivity_over_the_bulk's_if_all_states_had_one_lifetime": 5.6}, "[1-100]": {"in_quanta_of_2e2_over_h_per_nm_of_width": 2.9, "per_area_of_the_cross_section_per_fOhm_m2": 0.0759, "the_bulk's_per_fOhm_m2": 0.0413, "over_the_bulk's": 1.84, "quanta_with_the_chemical_potential_shifted_by_eV": {"-0.2": 4.91, "-0.1": 3.78, "+0.1": 2.56, "+0.2": 3.91}, "percent_in_the_up_spin": 62, "conductivity_over_the_bulk's_if_all_states_had_one_lifetime": 1.2}}, "density_of_states_at_the_chemical_potential_per_eV_and_atom_of_the_conductor": 0.126, "the_bulk's_density_of_states": 0.034, "work_function_eV": 4.15, "excess_energy_eV_per_atom": 0.132, "excess_energy_per_nominal_surface_J_m2": 2.83, "moments_in_the_atoms'_spheres_muB": {"least": 0.0, "most": 0.35, "sum": 0.86}}, "PBEsol+SOC": {"no_result": "It's magnetic in PBEsol, and we added spin–orbit coupling only where there are no moments."}}, "agreement_on_the_conductance_per_area": {"[0001]": {"range_across_methods_as_percent_of_their_mean": 21, "it_is": "above the bulk's in every method"}, "[1-100]": {"range_across_methods_as_percent_of_their_mean": 34, "it_is": "above the bulk's in every method"}}, "inside_the_film": {"about": "In r²SCAN. The shares of the conductance along [0001] weigh each state by its projections on the atoms' spheres, which favour d orbitals.", "layers": 20, "spacings_of_the_top_layers_in_the_bulk_and_here_A": [[1.469, 1.339], [1.469, 1.495], [1.469, 1.466]], "percent_of_the_conductance_by_layer_from_the_top": [["TaN", 25.4], ["TaN", 11.9], ["TaN", 4.8], ["TaN", 2.2], ["TaN", 1.9], ["TaN", 1.0], ["TaN", 0.8], ["TaN", 0.8], ["TaN", 0.6], ["TaN", 0.6], ["TaN", 0.6], ["TaN", 0.6], ["TaN", 0.8], ["TaN", 0.8], ["TaN", 1.0], ["TaN", 1.9], ["TaN", 2.2], ["TaN", 4.8], ["TaN", 11.9], ["TaN", 25.4]], "surface_states": {"about": "States with over three quarters of their weight within 5 Å of the outermost atoms. We haven't tested which of them are topological.", "percent_of_the_conductance": 84, "percent_of_the_atoms_that_lie_there": 40}}, "structure_in_r²SCAN": {"repeat_A": [[2.8862, 0.0, 0.0], [0.0, 5.0874, 0.0]], "currents'_directions": {"[0001]": [1.0, 0.0, 0.0], "[1-100]": [0.0, 1.0, 0.0]}, "atoms_A": [["N", 1.443, 0.962, 7.609], ["Ta", 0.0, 2.442, 7.553], ["N", 1.443, 3.41, 8.934], ["Ta", 0.0, 0.011, 8.905], ["N", 1.443, 0.836, 10.415], ["Ta", 0.0, 2.548, 10.413], ["N", 1.443, 3.392, 11.882], ["Ta", 0.0, -0.003, 11.878], ["N", 1.443, 0.848, 13.352], ["Ta", 0.0, 2.542, 13.355], ["N", 1.443, 3.389, 14.826], ["Ta", 0.0, -0.002, 14.825], ["N", 1.443, 0.845, 16.298], ["Ta", 0.0, 2.541, 16.298], ["N", 1.443, 3.389, 17.77], ["Ta", 0.0, -0.003, 17.77], ["N", 1.443, 0.845, 19.242], ["Ta", 0.0, 2.541, 19.242], ["N", 1.443, 3.388, 20.714], ["Ta", 0.0, -0.003, 20.714], ["N", 1.443, 0.844, 22.186], ["Ta", 0.0, 2.54, 22.186], ["N", 1.443, 3.388, 23.658], ["Ta", 0.0, -0.003, 23.658], ["N", 1.443, 0.845, 25.13], ["Ta", 0.0, 2.541, 25.13], ["N", 1.443, 3.389, 26.602], ["Ta", 0.0, -0.003, 26.602], ["N", 1.443, 0.845, 28.074], ["Ta", 0.0, 2.542, 28.075], ["N", 1.443, 3.391, 29.548], ["Ta", 0.0, -0.002, 29.545], ["N", 1.443, 0.848, 31.018], ["Ta", 0.0, 2.54, 31.022], ["N", 1.443, 3.38, 32.485], ["Ta", 0.0, 0.004, 32.487], ["N", 1.443, 0.867, 33.966], ["Ta", 0.0, 2.554, 33.995], ["N", 1.443, 3.505, 35.291], ["Ta", 0.0, -0.102, 35.347]], "their_moments_muB": [0.01, 0.46, 0.0, 0.08, 0.0, 0.01, 0.0, 0.01, 0.0, 0.01, 0.0, 0.0, 0.0, 0.0, 0.0, 0.0, 0.0, 0.0, 0.0, 0.0, 0.0, 0.0, 0.0, 0.0, 0.0, 0.0, 0.0, 0.0, 0.0, 0.0, 0.0, 0.01, 0.0, 0.01, 0.0, 0.01, 0.0, 0.08, 0.01, 0.46]}, "notes_on_the_results": {"doubts": ["It has moments in r²SCAN, unlike the bulk in these runs. r²SCAN tends to overestimate a metal's moments, so they may be too large or spurious."]}, "run_times": ["r²SCAN relaxation of a bulk crystal, in VASP, 2 runs (2 atoms): 12 to 44 s each on 16 vCPUs (AMD EPYC, Intel Xeon).", "r²SCAN bands of a bulk crystal, in VASP (2 atoms): 494 s on 16 vCPUs (AMD EPYC).", "PBEsol relaxation of a bulk crystal, in VASP, 2 runs (2 atoms): 13 to 15 s each on 16 vCPUs (Intel Xeon).", "PBEsol bands of a bulk crystal, in VASP (2 atoms): 133 s on 16 vCPUs (Intel Xeon).", "RPBE relaxation of a bulk crystal, in VASP, 2 runs (2 atoms): 20 to 30 s each on 16 vCPUs (AMD EPYC).", "RPBE bands of a bulk crystal, in VASP (2 atoms): 160 s on 16 vCPUs (AMD EPYC).", "PBEsol bands with spin–orbit coupling of a bulk crystal, in VASP (2 atoms): 772 s on 16 vCPUs (AMD EPYC).", "PBEsol relaxation of a film, in VASP, 2 runs (40 atoms): 3,099 to 4,961 s each on 32 vCPUs (AMD EPYC).", "r²SCAN relaxation of a film, in VASP, 2 runs (40 atoms): 3,877 to 4,602 s each on 32 vCPUs (AMD EPYC).", "r²SCAN single point of a film, in VASP, 3 runs (40 atoms): 2,684 to 12,593 s each on 32 vCPUs (AMD EPYC, Intel Xeon).", "r²SCAN bands of a film, in VASP (40 atoms): 47,457 s on 32 vCPUs (Intel Xeon).", "r²SCAN single point of a bulk crystal, in VASP (2 atoms): 107 s on 16 vCPUs (AMD EPYC).", "PBEsol bands of a film, in VASP (40 atoms): 9,990 s on 32 vCPUs (AMD EPYC).", "PBEsol single point of a film, in VASP (40 atoms): 3,367 s on 32 vCPUs (Intel Xeon).", "PBEsol single point of a bulk crystal, in VASP (2 atoms): 25 s on 16 vCPUs (Intel Xeon).", "RPBE bands of a film, in VASP (40 atoms): 28,600 s on 32 vCPUs (AMD EPYC).", "RPBE single point of a film, in VASP (40 atoms): 3,032 s on 32 vCPUs (AMD EPYC).", "RPBE single point of a bulk crystal, in VASP (2 atoms): 40 s on 16 vCPUs (Intel Xeon)."]}